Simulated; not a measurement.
{"material": "amorphous SiO₂/largely crystalline HfO₂ with an oxide layer of 75% Ba and 25% Eu", "family": "dipole layers between amorphous silica and largely crystalline hafnia", "design": {"dopant": "Eu", "codopant": "Ba", "share": 75}, "added_cations_1e14_per_cm2": {"Ba": 5.44, "Eu": 1.81}, "method": "Learned potentials made this structure. NEP89 quenched the two films, and PET-MAD relaxed them, and then, with every mass set to 25 u, melted the middle of the stack at 5000 K, held it at 3200 K for 4.5 ps, cooled it to 1400 K in 9 ps and then to 100 K, and relaxed it. r²SCAN in VASP at 420 eV (PAW, Γ point, dipole correction) then relaxed it for up to 12 steps, towards 0.12 eV/Å. Atoms tagged 0 stayed where the potentials put them, and those tagged 2 moved as one body. A threshold shift is the vacuum step of a blank, which is the same stack with a layer of HfO₂, less this stack's. The learned potential is poor for open 4f shells, so it melted Y in place of Eu, and only the DFT relaxation tells the two apart. There Eu is trivalent, with its 4f electrons held in the core, so their levels are left out of the gap. Our DFT code has no PAW file of Eu, Gd or Yb with 4f in the core, so VASP calculated these cells. The undoped ones are our DFT code's.", "check_against_measurements": "This method missed its check: for six elements, differences between mean shifts were 0.32 V off, where 0.25 was allowed and predicting no change gives 0.44. That supports a large change's direction, and not its size. The other quantities are unchecked. No measured shift was compared for Ba. No measured shift was compared for Eu.", "limits": "There is no silicon channel, gate metal or fixed charge, and the layer was put at the interface by hand. The potentials have no explicit long-range electrostatics. PET-MAD's energies favour large dipoles more than r²SCAN's do, so it probably exaggerates differences between layers. The slab's free faces can set its gap. The melt's height is fixed by an assumed volume for each oxide, which the added thickness mostly repeats.", "note": "This is one small glass. Its step scatters from glass to glass by 0.6 to 1.2 V, depending on the layer, so only the mean of many is a prediction. A state's shares are of its weight inside VASP's PAW spheres, and another division would give other shares.", "zero_of_the_shifts": "The blank only adds HfO₂ to HfO₂, which should shift nothing, yet its vacuum step lies 0.26 ± 0.05 V from that of the stack with no layer, for an unknown cause. So the zero of these shifts is unsure by about that much, and those from the blank were mostly more negative than the measured ones.", "threshold_shift_of_all_cells_V": {"mean": -1.198, "standard_error": 0.086, "cells": 127, "mean_from_the_stack_with_no_layer": -0.934}, "r2SCAN": {"vacuum_step_hafnia_less_silica_eV": -1.557, "slab_gap_eV": 3.56, "highest_filled_state_shares": {"Si": 0.0, "O": 0.88, "Hf": 0.02, "Ba": 0.09, "Eu": 0.01}, "lowest_empty_state_shares": {"Si": 0.0, "O": 0.15, "Hf": 0.85, "Ba": 0.0, "Eu": 0.0}, "threshold_shift_V": -0.238, "largest_force_left_eV_per_angstrom": 0.602, "dopants": {"Ba": {"effective_coordination_number": 4.95, "oxygen_bond_angstrom": 2.664, "share_of_its_oxygens_on_Si": 0.36, "share_of_its_oxygens_on_Hf": 0.68}, "Eu": {"effective_coordination_number": 4.8, "oxygen_bond_angstrom": 2.281, "share_of_its_oxygens_on_Si": 0.22, "share_of_its_oxygens_on_Hf": 0.78}}, "Si_O_Si_bridges": 45, "oxygens_on_one_Si": 6, "O_O_bonds": 0}, "structure_from_the_learned_potentials": {"cell_angstrom": [10.5, 10.5, 29.0], "elements": "Si O O Si O O Si O O O O O O O O O O O Si Si O Si O O O O Si Si O O Si O O Si Si O Si O Si Si O O O O Si Si O O O O O O O Si Si O O O Si Si Si O O Si O O O Si O O O Si O O O O Hf O O O O Hf O O O O Hf O O O O O O Hf O Hf O O Hf O O O O Hf Hf Hf Hf Hf O Hf Hf Hf Hf O Hf Hf Hf O Hf O O O O Hf O Hf O O O O O O O O O O Hf O O Hf O Hf O O Ba Ba Ba O O O O Ba O O O O Eu Ba Ba O Eu", "tags": "00100110100011011001000010011011101100100111100001101101110010010111010111121121111211222212122221221222112121112122112211122111221212221122211211111111111111111", "positions_angstrom": [[9.808, 4.388, 5.798], [6.827, 3.411, 7.591], [9.831, 7.134, 11.793], [0.954, 9.727, 6.245], [6.502, 7.398, 5.249], [4.935, 6.999, 9.704], [3.045, 4.528, 9.017], [2.878, 5.903, 8.153], [8.459, 7.757, 9.588], [0.759, 0.532, 5.259], [5.803, 4.938, 5.801], [9.678, 7.114, 7.253], [10.087, 9.351, 16.35], [2.506, 1.908, 11.455], [9.866, 4.404, 7.412], [2.866, 8.245, 8.946], [9.778, 1.381, 11.76], [4.779, 7.23, 7.086], [6.358, 0.833, 6.233], [9.983, 1.54, 10.171], [8.28, 4.0, 5.403], [10.03, 7.358, 5.69], [0.396, 3.266, 5.305], [7.738, 0.859, 7.132], [6.232, 4.788, 9.741], [0.888, 8.255, 5.564], [6.811, 3.658, 5.995], [9.515, 8.313, 10.695], [2.534, 9.906, 10.84], [4.859, 0.7, 6.949], [10.47, 4.201, 8.897], [2.193, 7.421, 11.527], [7.243, 5.512, 14.205], [3.263, 0.778, 7.383], [5.838, 3.438, 8.929], [3.676, 4.889, 10.542], [3.914, 7.117, 8.429], [10.159, 9.804, 7.267], [6.07, 2.074, 11.805], [6.037, 6.415, 6.444], [4.265, 3.652, 8.41], [0.597, 4.991, 12.336], [5.778, 5.852, 12.058], [1.577, 3.865, 8.984], [5.165, 5.664, 10.572], [0.844, 1.93, 6.11], [7.196, 6.24, 7.603], [6.655, 10.052, 5.252], [10.175, 5.834, 5.123], [0.886, 1.022, 9.621], [10.17, 5.498, 9.829], [2.39, 1.992, 6.673], [0.411, 8.673, 9.98], [2.365, 0.93, 10.247], [7.415, 8.677, 5.646], [7.192, 0.9, 11.891], [9.694, 3.059, 9.738], [3.355, 0.996, 8.97], [9.21, 0.554, 7.779], [8.287, 7.394, 8.021], [8.631, 0.393, 12.38], [6.299, 2.237, 5.388], [8.869, 8.301, 5.002], [2.005, 8.448, 10.321], [10.222, 1.77, 7.309], [8.402, 5.01, 11.803], [5.893, 2.329, 10.148], [7.062, 4.975, 12.709], [7.6, 8.695, 7.288], [8.946, 0.566, 9.369], [2.43, 9.941, 6.913], [9.876, 5.515, 11.437], [6.667, 2.369, 19.259], [1.191, 8.238, 18.638], [6.294, 5.379, 20.318], [6.309, 8.992, 23.987], [6.187, 4.187, 18.558], [2.816, 0.553, 20.229], [2.811, 8.995, 23.989], [9.919, 5.312, 20.313], [9.67, 7.848, 20.078], [9.83, 9.079, 18.299], [1.466, 3.008, 18.871], [4.556, 6.59, 21.984], [2.828, 5.785, 20.25], [3.267, 3.991, 16.396], [4.554, 2.592, 23.561], [9.807, 6.554, 23.946], [1.057, 9.314, 22.176], [2.807, 3.74, 23.998], [8.154, 4.881, 18.511], [6.305, 1.299, 23.932], [6.45, 4.251, 16.622], [2.808, 10.429, 22.455], [1.05, 1.344, 21.976], [6.309, 10.43, 22.459], [4.553, 1.339, 21.975], [4.854, 1.648, 12.748], [9.809, 10.434, 22.462], [9.809, 8.997, 23.993], [2.693, 0.967, 15.215], [4.558, 9.312, 22.17], [8.058, 1.343, 21.979], [4.559, 7.846, 23.565], [0.925, 1.27, 19.772], [8.043, 1.018, 19.84], [1.055, 2.592, 23.566], [1.238, 6.808, 13.33], [6.302, 3.741, 23.988], [0.947, 6.745, 19.862], [8.172, 6.6, 19.682], [10.102, 4.044, 18.589], [8.06, 7.846, 23.566], [6.549, 7.78, 19.537], [6.306, 5.18, 22.465], [2.806, 5.181, 22.471], [4.689, 6.826, 19.888], [1.054, 8.754, 13.811], [1.058, 7.848, 23.571], [9.806, 1.301, 23.936], [0.663, 0.331, 18.104], [4.187, 8.492, 19.029], [4.286, 3.184, 19.063], [9.808, 5.184, 22.472], [8.061, 6.592, 21.983], [2.866, 4.412, 18.208], [9.826, 10.494, 20.339], [6.214, 0.076, 20.356], [8.058, 4.066, 22.178], [8.062, 9.315, 22.173], [5.532, 8.582, 16.477], [2.808, 6.553, 23.942], [7.949, 10.161, 18.337], [2.803, 1.299, 23.926], [1.057, 4.067, 22.184], [6.311, 6.55, 23.936], [5.969, 9.259, 18.213], [4.826, 0.474, 17.988], [4.553, 4.063, 22.173], [8.056, 2.594, 23.565], [9.805, 3.743, 23.998], [4.654, 1.344, 19.773], [4.612, 5.666, 18.236], [1.054, 6.595, 21.988], [4.906, 2.042, 15.792], [2.851, 3.659, 13.035], [4.925, 6.188, 15.565], [8.841, 0.254, 13.952], [6.589, 3.433, 12.572], [8.873, 9.399, 11.716], [2.826, 6.152, 14.134], [3.328, 10.088, 13.251], [8.706, 7.293, 17.736], [9.794, 3.796, 16.657], [10.049, 6.542, 14.662], [1.074, 5.494, 18.248], [9.55, 8.665, 14.49], [2.677, 9.411, 17.024], [0.214, 1.423, 15.723], [9.543, 2.383, 19.544], [8.58, 5.487, 16.082]]}, "structure_after_r2SCAN": {"cell_angstrom": [10.5, 10.5, 29.0], "elements": "Si O O Si O O Si O O O O O O O O O O O Si Si O Si O O O O Si Si O O Si O O Si Si O Si O Si Si O O O O Si Si O O O O O O O Si Si O O O Si Si Si O O Si O O O Si O O O Si O O O O Hf O O O O Hf O O O O Hf O O O O O O Hf O Hf O O Hf O O O O Hf Hf Hf Hf Hf O Hf Hf Hf Hf O Hf Hf Hf O Hf O O O O Hf O Hf O O O O O O O O O O Hf O O Hf O Hf O O Ba Ba Ba O O O O Ba O O O O Eu Ba Ba O Eu", "tags": "00100110100011011001000010011011101100100111100001101101110010010111010111121121111211222212122221221222112121112122112211122111221212221122211211111111111111111", "positions_angstrom": [[9.808, 4.388, 5.798], [6.827, 3.411, 7.591], [9.786, 7.066, 11.782], [0.954, 9.727, 6.245], [6.502, 7.398, 5.249], [4.956, 7.005, 9.693], [3.042, 4.518, 9.011], [2.878, 5.903, 8.153], [8.459, 7.696, 9.584], [0.759, 0.532, 5.259], [5.803, 4.938, 5.801], [9.678, 7.114, 7.253], [10.173, 9.079, 16.048], [2.514, 2.149, 11.295], [9.866, 4.404, 7.412], [2.894, 8.276, 8.954], [9.837, 1.264, 11.778], [4.779, 7.23, 7.086], [6.358, 0.833, 6.233], [10.011, 1.507, 10.185], [8.28, 4.0, 5.403], [10.03, 7.358, 5.69], [0.396, 3.266, 5.305], [7.738, 0.859, 7.132], [6.242, 4.764, 9.722], [0.888, 8.255, 5.564], [6.811, 3.658, 5.995], [9.51, 8.254, 10.695], [2.522, 9.984, 10.868], [4.859, 0.7, 6.949], [10.501, 4.172, 8.881], [2.282, 7.498, 11.515], [7.479, 5.448, 13.979], [3.263, 0.778, 7.383], [5.836, 3.431, 8.891], [3.695, 4.901, 10.534], [3.914, 7.117, 8.429], [10.159, 9.804, 7.267], [6.079, 1.996, 11.661], [6.037, 6.415, 6.444], [4.265, 3.652, 8.41], [0.752, 5.055, 12.327], [5.875, 5.845, 11.999], [1.603, 3.819, 8.907], [5.185, 5.658, 10.538], [0.844, 1.93, 6.11], [7.196, 6.24, 7.603], [6.655, 10.052, 5.252], [10.175, 5.834, 5.123], [0.901, 0.992, 9.601], [10.298, 5.486, 9.809], [2.39, 1.992, 6.673], [0.408, 8.654, 9.997], [2.381, 1.001, 10.241], [7.415, 8.677, 5.646], [7.259, 0.9, 11.738], [9.749, 3.039, 9.767], [3.378, 0.982, 8.965], [9.21, 0.554, 7.779], [8.287, 7.394, 8.021], [8.622, 0.301, 12.335], [6.299, 2.237, 5.388], [8.869, 8.301, 5.002], [2.012, 8.517, 10.313], [10.222, 1.77, 7.309], [8.533, 4.819, 11.658], [5.919, 2.274, 10.035], [7.173, 4.878, 12.526], [7.6, 8.695, 7.288], [8.955, 0.566, 9.367], [2.43, 9.941, 6.913], [10.0, 5.47, 11.417], [7.072, 1.935, 18.871], [1.614, 7.76, 18.15], [6.714, 4.92, 19.804], [6.765, 8.537, 23.459], [6.603, 3.705, 18.073], [3.293, 0.088, 19.705], [3.267, 8.54, 23.461], [10.367, 4.841, 19.804], [10.134, 7.375, 19.659], [10.306, 8.697, 17.96], [1.924, 2.565, 18.367], [5.012, 6.134, 21.457], [3.279, 5.326, 19.727], [3.537, 3.722, 15.784], [5.01, 2.137, 23.033], [10.263, 6.098, 23.418], [1.514, 8.859, 21.648], [3.263, 3.285, 23.47], [8.586, 4.406, 18.05], [6.761, 0.844, 23.404], [6.831, 3.782, 16.156], [3.264, 9.974, 21.928], [1.506, 0.889, 21.448], [6.766, 9.975, 21.931], [5.009, 0.884, 21.447], [4.878, 1.474, 12.563], [10.265, 9.978, 21.934], [10.265, 8.542, 23.466], [3.162, 0.336, 14.834], [5.014, 8.857, 21.642], [8.514, 0.888, 21.452], [5.015, 7.391, 23.038], [1.41, 0.827, 19.251], [8.493, 0.621, 19.372], [1.511, 2.136, 23.038], [1.254, 7.028, 13.347], [6.758, 3.285, 23.461], [1.377, 6.263, 19.355], [8.622, 6.147, 19.219], [10.552, 3.565, 18.067], [8.516, 7.391, 23.038], [6.993, 7.342, 19.14], [6.762, 4.725, 21.937], [3.262, 4.726, 21.943], [5.158, 6.351, 19.361], [0.654, 8.847, 13.543], [1.514, 7.393, 23.043], [10.262, 0.846, 23.408], [1.192, -0.155, 17.628], [4.729, 7.865, 18.199], [4.714, 2.627, 18.32], [10.264, 4.728, 21.944], [8.517, 6.137, 21.456], [3.276, 3.964, 17.664], [10.296, 10.051, 19.822], [6.664, -0.388, 19.856], [8.514, 3.611, 21.651], [8.518, 8.86, 21.645], [6.708, 8.199, 15.834], [3.264, 6.098, 23.414], [8.405, 9.758, 17.943], [3.26, 0.843, 23.399], [1.513, 3.612, 21.656], [6.767, 6.095, 23.408], [6.571, 8.78, 17.706], [5.366, -0.076, 17.476], [5.009, 3.608, 21.646], [8.512, 2.139, 23.038], [10.261, 3.288, 23.47], [5.132, 0.849, 19.207], [5.048, 5.149, 17.752], [1.51, 6.139, 21.46], [5.273, 1.649, 15.31], [2.897, 3.703, 13.032], [5.248, 5.992, 15.257], [8.648, 0.117, 13.913], [6.532, 3.39, 12.446], [8.774, 9.325, 11.641], [2.987, 6.947, 14.296], [3.887, 9.477, 12.971], [9.097, 6.894, 17.374], [10.229, 3.314, 16.163], [10.22, 6.439, 14.538], [1.495, 5.028, 17.736], [9.057, 8.364, 14.462], [3.084, 8.878, 16.5], [0.61, 0.789, 15.101], [10.009, 1.918, 19.028], [8.909, 5.059, 15.761]]}, "run_times": ["melt and quench of 2 cells with the learned potential PET-MAD, 64 runs (161 atoms): 1,944 to 5,264 s each on 4 vCPUs (AMD EPYC, Intel Xeon).", "r²SCAN relaxation in VASP, 128 runs (161 atoms): 1,142 to 6,429 s each on 16 vCPUs (AMD EPYC, Intel Xeon).", "HSE06 single point in VASP, 4 runs (161 atoms): 1,401 to 2,580 s each on 16 vCPUs (AMD EPYC)."]}